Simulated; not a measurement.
{"formula": "Li3CuF7", "space_group": "Cm", "property": "magnetic ground state among collinear orders", "method": {"name": "r²SCAN", "program": "dft", "known_error": "On insulators without a U in our tests, it told rightly whether a magnet has a net moment or is an antiferromagnet in 124 of 135, missed measured ordered moments by 0.4 μB on average, and gave an order to 9 of 22 that really have none. Its competing phases and elements may have used any of our builds. Put on one zero, their energies agreed within 0.13 meV per atom in nine of ten, but about one magnetic run in fifty ended in another state."}, "notes": ["The moments are spins alone, and a site's is that within a sphere whose radius is about 0.4 of its atom's shortest bond.", "A label such as F1 counts that element's sites, in the structure's order."], "caution": "Some of these results are doubtful; see the notes after them.", "values": {"magnetic_order": "antiferromagnetic", "kind_of_order_is_decided_in_this_method": false, "net_moment_μB_per_formula_unit": 0.0, "site_moments_μB": {"Cu": [0.68, -0.68], "F1": [0.12, -0.12], "F2": [0.19, -0.19], "F3": [0.16, -0.16], "F5": [0.04, -0.04]}, "list_of_orders": [{"order": "the ground state's order (spins opposed in all of the Cu–Cu pairs at 4.93 Å and none at 5.25 Å)", "energy_meV_per_magnetic_atom": -0.7}, {"order": "parallel spins", "energy_meV_per_magnetic_atom": 0}, {"order": "spins opposed in none of the Cu–Cu pairs at 4.93 Å and all at 5.25 Å", "energy_meV_per_magnetic_atom": 3.4}, {"order": "spins opposed in 1/4 of the Cu–Cu pairs at 4.93 Å and all at 5.25 Å", "energy_meV_per_magnetic_atom": 3.4}]}, "structure": {"cell": {"a": 7.294, "b": 6.627, "c": 5.248, "beta": 109.46}, "sites": [["Li", "2a", 0, 0, 0], ["Li", "4b", 0.1372, 0.2339, 0.532], ["Cu", "2a", 0.4861, 0, 0.8778], ["F", "2a", 0.0279, 0, 0.3556], ["F", "2a", 0.2256, 0, 0.879], ["F", "2a", 0.7238, 0, 0.7917], ["F", "4b", 0.0601, 0.3084, 0.1287], ["F", "4b", 0.412, 0.1954, 0.6218]], "relaxed_in": "r²SCAN", "starting_structure": "a calculated one from the Alexandria database"}, "ground_state": {"method": "r²SCAN", "program": "dft", "energy_above_hull_meV_per_atom": 73}, "notes_on_the_results": {"notes": ["By their coarse meshes of k-points, the list's energies can be several meV off.", "The magnetic order is undecided, since the lowest states are too close to rank with confidence. One of them has a net moment of 1.0 μB per formula unit, and the values are for another. Spins are opposed in all of the Cu–Cu pairs at 4.93 Å and in none at 5.25 Å. The spins form alternating (100) layers, 3.4 Å apart.", "This is the lowest state found from eight collinear starts. The list's distances and energies, per Cu, are from rougher runs with fewer k-points, on the structure relaxed from parallel spins. With the full k-points, and relaxed only where that promised a gain, this state lies 0.7 meV per Cu below parallel spins. Relaxing this order promised next to no gain, so its structure is the one to which the parallel start relaxed. The list leaves out further states, from +3.7 up.", "Without a U, the gap in r²SCAN of a compound with moments on an open d shell can be several times too narrow."]}}